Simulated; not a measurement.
{"formula": "La3PtCu", "space_group": "P-1", "property": "electric field gradients and quadrupole couplings", "method": {"name": "r²SCAN", "program": "dft", "known_error": "These runs use the DFT code's usual PAW data, as the ground state did."}, "notes": ["The gradients are for atoms at rest. Vzz is the tensor's principal value of largest size. A coupling is the size of eQVzz/h, for the isotope's tabulated quadrupole moment Q (Stone, IAEA, INDC(NDS)-0833, 2021). A site's number counts its element's sites in the structure's order.", "Spin–orbit coupling is left out, which can move the gradients at and beside Pt. In our tests it moved some heavy elements' by next to nothing, and Bi's in Bi₂Se₃ by over half.", "At La1, La2, La3 and Cu, a coarser mesh of k-points may change the gradient by up to a quarter, or by 0.04 × 10²¹ V/m² where it is small.", "We haven't compared a gradient at Pt with measurement, so the known error doesn't cover it.", "The gradients are those of the magnetic state, whose order, uneven filling of the orbitals or slight distortion can give a site a gradient or an asymmetry that the structure's symmetry forbids. Where it makes a site's atoms differ, the largest is given. An NQR line leaves out the hyperfine field of that order, which would split it."], "caution": "Some of these results are doubtful; see the notes after them.", "values": {"sites": {"La1": {"Vzz_1e21_V_per_m2": 6.38, "asymmetry": 0.37, "isotope": "139La", "quadrupole_coupling_size_MHz": 31.8, "highest_NQR_line_MHz": 6.71}, "La2": {"Vzz_1e21_V_per_m2": 9.86, "asymmetry": 0.87, "isotope": "139La", "quadrupole_coupling_size_MHz": 49.1, "highest_NQR_line_MHz": 9.67}, "La3": {"Vzz_1e21_V_per_m2": 10.4, "asymmetry": 0.75, "isotope": "139La", "quadrupole_coupling_size_MHz": 51.8, "highest_NQR_line_MHz": 10.4}, "Pt": {"Vzz_1e21_V_per_m2": -33.0, "asymmetry": 0.43, "Vzz_axis": "towards a neighbouring La"}, "Cu": {"Vzz_1e21_V_per_m2": 6.7, "asymmetry": 0.64, "isotope": "63Cu", "quadrupole_coupling_size_MHz": 35.6, "highest_NQR_line_MHz": 19.0}}}, "structure": {"cell": {"a": 6.244, "b": 7.042, "c": 7.513, "alpha": 79.68, "beta": 88.24, "gamma": 63.67}, "sites": [["La", "2i", 0.0578, 0.1876, 0.1521], ["La", "2i", 0.2514, 0.1752, 0.6503], ["La", "2i", 0.4264, 0.5022, 0.253], ["Pt", "2i", 0.2472, 0.8375, 0.4707], ["Cu", "2i", 0.4635, 0.8406, 0.9849]], "relaxed_in": "r²SCAN", "starting_structure": "a calculated one from the Alexandria database"}, "ground_state": {"method": "r²SCAN", "program": "dft", "energy_above_hull_meV_per_atom": 81, "magnetic_order": "ferromagnetic", "kind_of_order_is_decided_in_this_method": false}, "notes_on_the_results": {"notes": ["By Löwdin's projections in the DFT code, Pt's d orbitals hold 8.93 electrons, and dxy + dx²−y² − (dxz + dyz)/2 − dz² is −0.04, with z along the axis of Vzz. These counts move charge from anions to cations, so they compare only between sites with like neighbours, and to about 0.03 electron. A positive imbalance makes Vzz more positive, but uneven p orbitals, which aren't counted, often outweigh it.", "The gradient at Pt is what is left of large parts that cancel.", "Where the asymmetry is near 1, Vzz's sign and axis say little.", "The remaining notes are on the crystal's structure and ground state.", "The magnetic order is undecided, since the lowest states are too close to rank with confidence. DFT often gives a metal weak moments that the real one lacks, so this one's may not be real."]}, "run_times": {"this_property": ["r²SCAN single point with electric field gradients (10 atoms, 1,560 k-points, spin-polarised): 14 min on 60 vCPUs (Intel Xeon).", "r²SCAN single point with electric field gradients on a coarser k-mesh as a check (10 atoms, 720 k-points, spin-polarised): 9.8 min on 16 vCPUs (Intel Xeon).", "r²SCAN single point (10 atoms, 336 k-points, spin-polarised): 4.8 min on 16 vCPUs (Intel Xeon).", "Together these used 18 vCPU-hours."]}}